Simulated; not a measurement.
{"fragment": "SiH3SiH2SiH2", "formula": "Si3H7", "covered_by": "Ti*, 24 in the cell, or 17.6 a nm²", "face": "C54-TiSi₂(111)", "about": "Part of a network of reactions for the thermal atomic layer deposition of TiSi2 on itself. The slab was cut from the crystal at rev-vdW-DF2's lattice (a = 4.805, b = 8.267, c = 8.541 Å), and is 6.9 Å thick, with its lowest 42% of atoms held and Si outermost. In rev-vdW-DF2 it had the lowest surface energy of 26 endings of 9 low-index faces that aren't polar, each in its smallest cell, at chemical potentials midway between those of the film's equilibria with its two neighbouring solids. In rev-vdW-DF2's tests of this slab with Cl, CO and an adatom, a finer k-mesh than the energies' moved an energy of adsorption by up to 0.01 eV (1.1%), a wider cell (where the site was the same) by 0.006 eV (0.5%), and more held layers by 0.04 eV (3.5%), where the percentages are of those energies' mean size. The film is taken to be this form of the crystal, though it may grow in another, or be amorphous.", "method": "Plane-wave PAW DFT in our DFT code. rev-vdW-DF2 made the structures and vibrations, from starts that learned potentials proposed, and r²SCAN+rVV10, optB88-vdW and RPBE are single points on those structures. optB88-vdW is close kin to rev-vdW-DF2, so their agreement shows little. RPBE has no dispersion, so it binds large fragments too weakly, to the slab and to each other. A star marks what is adsorbed. Energies are electronic, with no zero-point energy unless they say so. PET-MAD ran with D3 dispersion. The slab is Ti24Si48, with its lowest 30 atoms held, in a cell of 1.36 nm² by 27.5 Å, with a dipole correction. Its k-mesh is 2×2 shifted for structures and 3×3 for energies, which are extrapolated from a Gaussian smearing of 0.2 eV. Each energy had a search for lower electronic states. rev-vdW-DF2's also tested for a magnet, and the other methods have spin only where it found one. In a bond or a structure the slab's atoms are marked (s) and the layer's (l), and z is from the slab's highest atom under the layer alone. Atoms count as bonded within 1.22 times the sum of their covalent radii plus 0.1 Å, and hollows of different stacking aren't told apart. Wavenumbers are with the slab held still, so by the reduced mass the stretch of a bond to one of its atoms is too low, by up to about half where that atom is much the lighter. The layer is held still too, so the stretch of a heavy atom's bond to one of its light atoms can be several times too low. The layer serves as the surface. Its atoms stay near their places in the lowest arrangement found in which all touch the slab, and none of the slab's moves by over about 1.8 Å. Each energy is taken against that layer alone. Whatever the equation names is added to the whole layer. Whether such a layer would form, or last at a process's temperature, isn't tested here.", "the_layer_alone_in_rev-vdW-DF2": {"copies_by_their_bonds": {"Ti to 2 Si": 6, "Ti to 1 Si": 6, "Ti to 4 Si and 2 Ti": 6, "Ti to 3 Si and 1 Ti": 6}, "contacts_of_bonding_length_between_copies": {"Ti–Ti": 78}, "it_rebuilds_the_face": "It moves atoms of the slab by up to about 0.9 Å."}, "known_errors": ["Against 9 binding energies of H, O and small molecules on Ru, Rh and Ir, derived from measurements, the mean absolute error was 0.33 eV (29% of the mean size) in rev-vdW-DF2, 0.49 (43%) in r²SCAN+rVV10, 0.33 (29%) in optB88-vdW and 0.29 (25%) in RPBE. In rev-vdW-DF2, all of them were too strong. RPBE's error is mostly that of NH₃ and two alkanes, which it binds too weakly or not at all. In rev-vdW-DF2, 7 differences between them of over 0.2 eV (0.61 on average) were 25% off, and 100% had the right sign. So rev-vdW-DF2 missed our pass mark (0.2 eV and 25%, with differences under 50% off and 85% right in sign). Trends between faces are barely tested. No measured case had a halogen, a precursor or a large ligand, or was on Mo or a compound.", "That check is of clean faces. Among spectators only two values were checked, water's binding among O on Ru and CO's barrier to burning among O on Rh (with 0.44 of a layer, against the measured 0.5), and the mean absolute error was 0.18 eV (20% of the mean size) in rev-vdW-DF2, 0.33 (37%) in r²SCAN+rVV10, 0.18 (21%) in optB88-vdW and 0.27 (30%) in RPBE. These are too few for a pass.", "A lower arrangement may exist. A fragment that is no step's reactant has seldom had such a start.", "Of 161 random states and tops on covered faces, a search twice as long from another seed found one lower by over 0.1 eV for 29 (18%), by 1.12 eV at most, and only a higher one for 25. It found one for 1 of the 2 that had none.", "In 14 random cases with no spin in the narrower cells, VASP's r²SCAN+rVV10 gave the saddles' heights over their two ends within 0.008 eV of this program's on average (1.0% of their mean size), and 0.04 eV at worst."], "search": "The learned potential PET-MAD relaxed 112 starts, and then 64 changes to the lowest. Another learned potential relaxed the lowest again, with more starts. DFT relaxed 2 of the proposed structures.", "reaction": "3 SiH4(g) → SiH3SiH2SiH2* + 2.5 H2(g)", "its_energy_eV": {"covered": {"rev-vdW-DF2": -2.51, "r²SCAN+rVV10": -2.65, "optB88-vdW": -2.41, "RPBE": -1.46, "range": "1.19 eV, 53% of their mean size (0.24 eV without RPBE)", "signs": "agree"}, "clean": {"rev-vdW-DF2": -0.8, "r²SCAN+rVV10": -0.8, "optB88-vdW": -0.6, "RPBE": 0.43}}, "rise_from_the_clean_face_eV": {"rev-vdW-DF2": -1.71, "r²SCAN+rVV10": -1.85, "optB88-vdW": -1.8, "RPBE": -1.89, "range": "0.18 eV, 10% of their mean size (0.14 eV without RPBE)", "signs": "agree"}, "in_rev-vdW-DF2": {"bonded": "Si to 4 Ti; H to 1 Ti (×3); Si to 1 Ti", "bonded_on_the_clean_face": "Si to 1 Si and 1 Ti; Si to 1 Ti; H to 1 Si and 1 Ti", "bonds_to_the_slab_Å": {"Si1–Ti(l)": [2.54, 2.59, 2.66, 2.67], "H2–Ti(l)": [1.95], "H3–Ti(l)": [2.08], "Si4–Ti(l)": [2.81], "H5–Ti(l)": [2.03]}, "own_bonds_Å": {"Si1–H2": 1.63, "Si1–H3": 1.61, "Si1–Si4": 2.36, "Si4–H5": 1.56, "Si4–H6": 1.5, "Si4–Si7": 2.35, "Si7–H8": 1.52, "Si7–H9": 1.49, "Si7–H10": 1.5}, "bader_charge_e": -1.37, "bader_charges_e": {"Si1": 0.37, "Si4": 1.08, "Si7": 1.84}, "work_function_eV": {"the_layer_alone": 3.52, "with_it": 3.63}, "moment_of_the_cell_μB": {"the_layer_alone": 4.54, "with_it": 0.46}, "wavenumbers_cm-1": "43 63 89 122 174 197 238 277 357 373 416 429 467 495 568 658 683 784 806 868 889 1087 1124 1385 1471 1754 1978 2090 2119 2143", "sum_of_the_atoms_moments_without_their_signs_μB": {"about": "Some moments are opposed, so a change in the cell's moment may be one of their order.", "the_layer_alone": 5.0, "with_it": 4.1}, "structure_Å": "Si1 0.00 0.00 3.52; H2 1.05 -1.25 3.56; H3 -1.14 -0.86 4.27; Si4 1.32 1.15 5.10; H5 1.73 2.48 4.40; H6 0.79 1.67 6.40; Si7 3.37 0.04 5.43; H8 3.50 -1.08 4.41; H9 4.55 0.94 5.24; H10 3.48 -0.64 6.76; Ti(l) 1.48 -1.04 1.67; Ti(l) -1.75 -1.72 2.47; Ti(l) 1.17 2.14 2.47; Ti(l) -0.56 0.42 1.08"}, "doubts": ["Some of these results are doubtful; see the notes after them."], "notes_on_the_results": {"doubts": ["SiH3SiH2SiH2* had the program's warning on its electronic state: changed order.", "In rev-vdW-DF2 1 of 2 starts of SiH3SiH2SiH2* didn't stay as they were. The lowest of those became SiH2SiH* + SiH* + 3 H*, 4.82 eV below the given state, which may be short-lived."]}, "run_times": ["a search for a fragment's layers with the learned potential PET-MAD (104 atoms): 3,936 s on 16 vCPUs (AMD EPYC).", "anneals by molecular dynamics, and relaxations with a learned potential, and not DFT (96 atoms): 111 s on one shared H100.", "relaxations with a learned potential, and not DFT, 2 runs (96 to 106 atoms): 1 to 44 s each on one shared H100.", "rev-vdW-DF2 relaxation of a slab in our DFT code, 6 runs (96 to 106 atoms): 233 to 1,920 s each on 16 vCPUs (AMD EPYC, Intel Xeon).", "rev-vdW-DF2 single point on a slab in our DFT code, with a search for lower electronic states, 3 runs (96 atoms): 186 to 1,286 s each on 16 vCPUs (AMD EPYC).", "a search for a fragment's poses with the learned potential PET-MAD (106 atoms): 1,102 s on 16 vCPUs (AMD EPYC).", "r²SCAN+rVV10 single point on a slab in our DFT code, with a search for lower electronic states (96 atoms): 538 s on 16 vCPUs (AMD EPYC).", "optB88-vdW single point on a slab in our DFT code, with a search for lower electronic states (96 atoms): 367 s on 16 vCPUs (AMD EPYC).", "RPBE single point on a slab in our DFT code, with a search for lower electronic states (96 atoms): 251 s on 16 vCPUs (AMD EPYC).", "rev-vdW-DF2 single point on a slab in our DFT code, with a search for lower electronic states (106 atoms): 762 s on 32 vCPUs (AMD EPYC).", "rev-vdW-DF2 force constants of an adsorbate by finite differences in our DFT code, 2 runs (106 atoms): 1,799 to 5,774 s each on 16 vCPUs (Intel Xeon).", "r²SCAN+rVV10 single point on a slab in our DFT code, with a search for lower electronic states (106 atoms): 1,474 s on 32 vCPUs (Intel Xeon).", "optB88-vdW single point on a slab in our DFT code, with a search for lower electronic states (106 atoms): 205 s on 32 vCPUs (AMD EPYC).", "RPBE single point on a slab in our DFT code, with a search for lower electronic states (106 atoms): 232 s on 32 vCPUs (AMD EPYC)."]}